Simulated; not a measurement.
{"formula": "Ba2WO5", "space_group": "Pnma", "property": "large polarons", "method": {"name": "r²SCAN, by Fröhlich's model and Feynman's solution of it, from the band masses, the Born charges and the vibrations at Γ", "program": "dft", "known_error": "In our tests on six simple semiconductors and halides, the electrons' coupling lay within 20% of the value that follows from measurements in five (listed by Devreese, arXiv:cond-mat/0004497) and was half of it in CuCl (whose measured phonon we took from memory), and holes, edges of d or f bands and compounds of Pb, Bi or Po weren't tested."}, "notes": ["Spin–orbit coupling is left out. Where an edge is made of the levels of W, other than s levels, it can change that carrier's mass severalfold, and the other values change with the mass.", "Masses are in electron masses, at the polar phonons' energy from each band edge, and α is the Fröhlich coupling. The model leaves out short-range forces, which can trap a carrier whatever its α.", "Here k is in the reciprocal vectors of the cell that is given.", "The remaining notes are on the crystal's structure and ground state.", "In a wide-gap oxide of Ti, V, Nb, Ta, Mo or W, the gap in r²SCAN is typically 0 to 15% below the measured edge of absorption, by our tests."], "structure": {"cell": {"a": 7.422, "b": 5.736, "c": 11.533}, "sites": [["Ba", "4c", 0.0218, 0.25, 0.2143], ["Ba", "4c", 0.3229, 0.25, 0.9158], ["W", "4c", 0.322, 0.25, 0.5657], ["O", "4a", 0, 0, 0], ["O", "4c", 0.2251, 0.25, 0.4092], ["O", "4c", 0.4734, 0.25, 0.6947], ["O", "8d", 0.1768, 0.0103, 0.6143]], "relaxed_in": "r²SCAN", "starting_structure": "a calculated one from the Materials Project"}, "values": {"electron_frohlich_coupling": 6.05, "electron_polaron_binding_meV": null, "electron_polaron_mass_m_e": null, "hole_frohlich_coupling": null, "hole_polaron_binding_meV": null, "hole_polaron_mass_m_e": null, "mean_longitudinal_polar_phonon_meV": 49}, "ground_state": {"method": "r²SCAN", "program": "dft", "energy_above_hull_meV_per_atom": 0, "magnetic_order": "none"}, "notes_on_the_results": {"notes": ["ε∞ is 4.22 and ε₀ is too large to be sure of, and 1/ε∞ − 1/ε₀, as a mean over directions, is 0.225. The longitudinal polar modes that screen most lie between 22 and 93 meV. One mean stands for them only roughly.", "Electrons, at the zone-boundary point k = (0.5, 0, 0.5): the conductivity mass is 1.5, and α uses ⟨√m⟩² = 2.3, over 2 bands. Summed over the polar modes, α is 6.05, and with a mean phonon of 48 meV the length √(ħ/2mω) is 5.8 Å. The polaron is bound by 324 meV, and its mass is 33. With the band's anisotropy, the coupling adds to the polaron's mass, to first order, as α = 10.33 would in a round band. The bands' mixing, which is left out, would make the polaron heavier. By direction and band, the masses run from about 0.55 to 23 or more, so one mass stands for them only roughly. The polaron's binding and mass count as no value, since so strongly coupled a carrier may well trap itself and hop, which a large polaron's model doesn't describe.", "Holes, at a point near k = (0, 0.39, 0): the conductivity mass is 5.9, and α uses ⟨√m⟩² = 7.6. Summed over the polar modes, α is 10.87, and with a mean phonon of 49 meV the length √(ħ/2mω) is 3.2 Å. The polaron is bound by 759 meV, and its mass is 1000. The polaron's binding and mass are unsure, since so strongly coupled a carrier may well trap itself and hop, which a large polaron's model doesn't describe. Another valley at the zone-boundary point k = (0.5, 0, 0.5), 0.07 eV further from the gap, is left out. None of these numbers for the holes counts as a value, since their band is so far from a parabola that the conductivity mass may be far too light.", "Each band within 0.12 eV of an edge is calculated out to 0.4 Å⁻¹ from it, and interpolated smoothly between the calculated directions. The conductivity mass is from the carriers' mean squared speed in those bands, by Boltzmann's weights. Their kT is set to two fifths of the phonons' energy, so that a parabolic band's current would be carried at that energy.", "For the coupling and the range of masses, a band is taken as a parabola in each direction, which understates α and the polaron's mass where it flattens further out. Where it doesn't reach the phonons' energy, the parabola is fitted where it comes nearest to that, and is rough. In the coupling, a split-off band counts by its Boltzmann factor at 300 K, or is left out if it's over 0.04 eV away and flat in some direction. A polaron's mass is the conductivity mass times the factor that Feynman's whole solution gives for the ellipsoid that best fits its band."]}, "run_times": {"this_property": ["r²SCAN DFPT Γ-point phonons, permittivity and Born charges with their ground state (32 atoms, 16 k-points, 72-point k-mesh for the field's response in a reduced basis): 11 min on 16 vCPUs (AMD EPYC).", "r²SCAN single point with band energies, 2 runs (32 atoms, 16 k-points): 19 s (bands at 56 k-points) and 28 s (bands at 99 k-points) on 16 vCPUs (AMD EPYC).", "r²SCAN single point with band energies, 5 runs (32 atoms, 16 k-points): from 10 s (bands at 1 k-point) to 26 s (bands at 4 k-points) on 4 vCPUs, summing to 98 s.", "Together these used 3.2 vCPU-hours."]}}